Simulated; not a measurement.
{"formula": "C14H15N5O4", "space_group": "P-1", "property": "band gap", "method": {"name": "HSE06, without phonons or spin–orbit coupling, but for the values that name the coupling", "program": "dft", "known_error": ""}, "notes": ["Coordinates of k are in the reciprocal axes of the conventional cell."], "values": {"band_gap_eV": 1.95, "gap_type": "direct", "valence_top_at": "zone-boundary point k = (0.5, 0, 0)", "conduction_bottom_at": "zone-boundary point k = (0.5, 0, 0)", "least_direct_gap_eV": 1.95, "band_gap_with_spin_orbit_eV": 1.95}, "structure": {"cell": {"a": 4.273, "b": 12.724, "c": 13.041, "alpha": 84.15, "beta": 88.78, "gamma": 84.43}, "sites": [["C", "2i", 0.0459, 0.1578, 0.0234], ["C", "2i", 0.094, 0.5842, 0.3065], ["C", "2i", 0.1346, 0.2862, 0.264], ["C", "2i", 0.2966, 0.2331, 0.4903], ["C", "2i", 0.2787, 0.9298, 0.683], ["C", "2i", 0.2887, 0.2984, 0.9282], ["C", "2i", 0.3108, 0.6239, 0.2288], ["C", "2i", 0.3303, 0.9036, 0.5839], ["C", "2i", 0.351, 0.405, 0.9192], ["C", "2i", 0.3636, 0.1979, 0.3033], ["C", "2i", 0.3765, 0.7302, 0.219], ["C", "2i", 0.388, 0.3461, 0.4883], ["C", "2i", 0.4274, 0.2306, 0.8583], ["C", "2i", 0.4507, 0.5572, 0.158], ["H", "2i", 0.0274, 0.5038, 0.3035], ["H", "2i", 0.0439, 0.8705, 0.0454], ["H", "2i", 0.0817, 0.7096, 0.6899], ["H", "2i", 0.0412, 0.2357, 0.4867], ["H", "2i", 0.1276, 0.8482, 0.9146], ["H", "2i", 0.0823, 0.2793, 0.1839], ["H", "2i", 0.2385, 0.3606, 0.2687], ["H", "2i", 0.2652, 0.1113, 0.0477], ["H", "2i", 0.2434, 0.4565, 0.9739], ["H", "2i", 0.2301, 0.935, 0.5106], ["H", "2i", 0.266, 0.7835, 0.2716], ["H", "2i", 0.296, 0.4795, 0.564], ["H", "2i", 0.3668, 0.1885, 0.5634], ["H", "2i", 0.3853, 0.1478, 0.8644], ["H", "2i", 0.4006, 0.4749, 0.1626], ["O", "2i", 0.0334, 0.0276, 0.8035], ["O", "2i", 0.1163, 0.9402, 0.3558], ["O", "2i", 0.0933, 0.2682, 0.0055], ["O", "2i", 0.4141, 0.6179, 0.5729], ["N", "2i", 0.0253, 0.358, 0.6244], ["N", "2i", 0.0534, 0.0105, 0.7131], ["N", "2i", 0.2365, 0.4036, 0.5579], ["N", "2i", 0.4397, 0.1782, 0.4065], ["N", "2i", 0.467, 0.8678, 0.7521]], "relaxed_in": "r²SCAN+rVV10", "starting_structure": "a measured one from the Crystallography Open Database"}, "ground_state": {"method": "r²SCAN+rVV10", "program": "dft", "energy_above_hull_meV_per_atom": 326, "band_gap_eV": 1.22, "magnetic_order": "none"}, "notes_on_the_results": {"notes": ["The conduction bands are as low at the zone-boundary point k = (0.5, 0.5, 0), to within 0.01 eV.", "Spin–orbit coupling doesn't change the gap in r²SCAN on this structure, and so is taken not to change HSE06's."]}, "run_times": {"this_property": ["HSE06 single point with band energies (76 atoms, 12 k-points, bands at 4 k-points): 77 s on 32 vCPUs (Intel Xeon).", "r²SCAN single point, 2 runs (76 atoms): 17 s (16 k-points) and 60 s (64 k-points) on 16 vCPUs (Intel Xeon).", "r²SCAN single point with band energies, 2 runs (76 atoms, 16 k-points): 18 s (bands at 46 k-points) and 20 s (bands at 94 k-points) on 16 vCPUs (AMD EPYC).", "r²SCAN+SOC single point with band energies (76 atoms, 16 k-points, with a search for the band edges over many further k-points): 41 s on 16 vCPUs (Intel Xeon).", "Together these used 83 vCPU-minutes.", "Of these, the runs added for a study of the band edges with spin–orbit coupling (methods run: r²SCAN, r²SCAN+SOC) used 42 vCPU-minutes.", "A calculation may also rest on runs that weren't added for it."]}}